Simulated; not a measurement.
{"formula": "AgTaF6", "space_group": "P-31c", "property": "Seebeck coefficient against doping and temperature", "of": {"carriers": "holes"}, "method": {"name": "Boltzmann equation at a constant relaxation time, on HSE06's bands with spin–orbit coupling, as our own script fitted them to its levels and r²SCAN's", "program": "The DFT code and BoltzTraP2 26.3.1", "known_error": "In our only tests with gaps over 1 eV in r²SCAN, on three oxides and TiCoSb, whose gaps reach 2.2 eV, it fell short of all 14 measured coefficients, typically by a third. Our checks add no k-points between the lines that a note describes, so a value can occasionally be off by several times what they show, above all where many bands cross near an edge, as in a supercell."}, "notes": ["Each mass is that of one parabolic band with as many holes and the same conductivity or Seebeck coefficient.", "The values without an axis are for grains of all orientations side by side.", "While one sign of carrier conducts, the coefficient depends on how the relaxation time changes with energy, and not on its length. The second set of values has scattering in proportion to the density of states, which in doped crystals missed measurements by more, nearly always falling short, and sometimes had the wrong sign.", "Doping only moves the Fermi level in the static crystal's bands, which is crude at 10²¹ per cm³. Phonon drag and polarons are left out, and whether the crystal can be so doped or so heated isn't calculated.", "The remaining notes are on the crystal's structure and ground state.", "r²SCAN puts Cu's and Ag's filled d levels too high, so such a compound's gap is typically 1 to 2 eV too narrow, and can close.", "With spin–orbit coupling a gap in r²SCAN is usually too narrow, so it needn't be nearer the real one than the gap without."], "caution": "Some of these results are doubtful; see the notes after them.", "structure": {"cell": {"a": 5.284, "c": 10.812}, "sites": [["Ag", "2c", "1/3", "2/3", 0.25], ["Ta", "2b", 0, 0, 0], ["F", "12i", 0.0047, 0.2957, 0.103]], "relaxed_in": "r²SCAN", "starting_structure": "a calculated one from the Alexandria database"}, "values": {"net_doping_per_cm3": [1e+18, 1e+19, 1e+20, 1e+21], "seebeck_coefficient_microvolt_per_K": {"300 K": [805, 607, 408, 211], "600 K": [854, 656, 457, 258], "900 K": [872, 674, 475, 275]}, "seebeck_coefficient_with_scattering_by_density_of_states_microvolt_per_K": {"300 K": [773, 574, 376, 182], "600 K": [841, 643, 445, 246], "900 K": [866, 668, 470, 270]}, "seebeck_coefficient_by_axis_microvolt_per_K": {"a": {"300 K": [793, 594, 396, 198], "600 K": [849, 650, 452, 253], "900 K": [870, 672, 473, 274]}, "c": {"300 K": [null, null, null, null], "600 K": [null, null, null, null], "900 K": [null, null, null, null]}}, "conductivity_over_relaxation_time_1e18_per_ohm_m_s": {"300 K": [0.0021, 0.021, 0.2, 1.8], "600 K": [null, null, null, null], "900 K": [null, null, null, null]}, "conductivity_over_relaxation_time_by_axis_1e18_per_ohm_m_s": {"a": {"300 K": [0.0015, 0.015, 0.15, 1.3], "600 K": [0.00073, 0.0073, 0.072, 0.68], "900 K": [0.00048, 0.0048, 0.048, 0.46]}, "c": {"300 K": [null, null, null, null], "600 K": [null, null, null, null], "900 K": [null, null, null, null]}}, "fermi_level_below_the_valence_band_top_eV": {"300 K": [-0.2, -0.14, -0.08, -0.01], "600 K": [-0.45, -0.33, -0.21, -0.08], "900 K": [-0.7, -0.53, -0.35, -0.16]}, "conductivity_mass_in_electron_masses": {"300 K": [14, 14, 14, 15], "600 K": [null, null, null, null], "900 K": [null, null, null, null]}, "seebeck_mass_in_electron_masses": {"300 K": [11, 11, 11, 11], "600 K": [8.2, 8.2, 8.1, 7.8], "900 K": [6.3, 6.3, 6.2, 6.0]}, "highest_power_factor_over_relaxation_time_1e10_W_per_m_K2_s": {"300 K": 8.2, "600 K": null, "900 K": null}, "doping_at_that_power_factor_per_cm3": {"300 K": 1e+21, "600 K": null, "900 K": null}, "seebeck_coefficient_at_that_power_factor_microvolt_per_K": {"300 K": 211, "600 K": null, "900 K": null}, "gap_of_these_bands_eV": 5.25}, "ground_state": {"method": "r²SCAN", "program": "dft", "energy_above_hull_meV_per_atom": 6, "magnetic_order": "none"}, "notes_on_the_results": {"notes": ["The holes are so heavy that they may hop rather than move in bands, which the calculation assumes.", "The bands are r²SCAN's, corrected by a fit to HSE06's own levels at 37 k-points. Near the edges the fit misses a point that is left out of it by about 1 meV, on average.", "The bands have a gap of 5.25 eV.", "Within 0.3 eV of their top, the valence bands have maxima at a point near k = (0.67, −0.33, 0.33) (2 valleys), at Γ (one valley), at M (3 valleys, 0.04 eV lower), at a point near k = (0.32, 0, 0.5) (one valley, 0.07 eV lower) and further off at other points. Here k is in the reciprocal axes of the conventional cell. Valleys with a barrier of under 15 meV between them count as one. Where two bands cross, the interpolation can make the crossing look like a valley.", "The sums count the calculated bands' states within 1.2 eV of the band edges, with BoltzTraP2's limit on the Fermi function's argument (fd._FD_XMAX) set to 60. For the second set, our script finds the mean squared velocity at each energy in bins of 0.005 meV, on up to eight randomly shifted k-meshes.", "BoltzTraP2 interpolated the bands from 109 k-points that symmetry leaves distinct, and misses further points near the edges by about 1 meV. The crystal's lattice planes lie up to 10.8 Å apart, so each k-point near a band edge was put on a line of 16 across the zone, at right angles to those planes. As a check, the sums were repeated with lines of half as many, and with a Fourier series that is smoother from one line to the next, each time with other random shifts. That changes the given tables of Seebeck coefficients and conductivities by 5% or less, with a coefficient's size taken as at least 86 μV/K and at most 500. Any that it changes by over 5%, or doesn't give, is null, as is an axis's coefficient wherever its conductivity is. So is any mass or power factor that rests on one, or itself changes by over 10%, or whose best doping isn't settled.", "The highest power factor is sought among the dopings of 10¹⁷ to 10²¹ per cm³ that give the coefficient the carriers' own sign, and leave the Fermi level within 0.5 eV of the gap. At 300 K it is still rising at one of those limits.", "The remaining notes are on the crystal's structure and ground state.", "The crystal lies 6 meV per atom above another structure of this formula, a measured one (COD 1509333) in space group P4_2/mcm."]}, "run_times": {"this_property": ["r²SCAN+SOC single point with band energies, 4 runs (16 atoms, 48 k-points): from 7 s (bands at 8 k-points) to 14 s (bands at 28 k-points) on 16 vCPUs (AMD EPYC), summing to 39 s.", "Gaussian-process model of a hybrid's correction to the bands, 3 runs: 1 s each on 4 vCPUs, summing to 3 s.", "HSE06+SOC single point with band energies, 4 runs (16 atoms, 32 k-points, light settings): from 62 s (bands at 6 k-points) to 1.9 min (bands at 9 k-points) on 32 vCPUs, summing to 5.5 min.", "r²SCAN+SOC single point with band energies (16 atoms, 48 k-points, bands at 81 k-points): 74 s on 16 vCPUs (Intel Xeon).", "BoltzTraP2, band interpolation and Boltzmann transport, 3 runs (16 atoms, 18 bands): from 36 s (57 irreducible k-points) to 43 s (109 irreducible k-points) on 4 vCPUs (Intel Xeon), summing to 2.0 min.", "BoltzTraP2, band interpolation and search for valleys (16 atoms, 18 bands, 34 irreducible k-points): 3 s on 4 vCPUs (Intel Xeon).", "Together these used 3.6 vCPU-hours."]}}